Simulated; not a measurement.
{"step": "SiClCH3* → CH3* + SiCl*", "face": "CoSi(100)", "about": "Part of a network of reactions for the thermal atomic layer deposition of CoSi on itself. The slab was cut from the crystal at rev-vdW-DF2's lattice (a = 4.419 Å), and is 7.5 Å thick, with its lowest 50% of atoms held and Co and Si outermost. In rev-vdW-DF2 it had the lowest surface energy, by only 1 to 3%, of 29 endings of 6 low-index faces that aren't polar, each in its smallest cell, at chemical potentials midway between those of the film's equilibria with its two neighbouring solids. In rev-vdW-DF2's tests of this slab with Cl, CO and an adatom, a finer k-mesh than the energies' moved an energy of adsorption by up to 0.008 eV (0.5%), a wider cell (where the site was the same) by 0.005 eV (0.3%), and more held layers by 0.01 eV (0.7%), where the percentages are of those energies' mean size. The clean slab has no moment in rev-vdW-DF2, but r²SCAN+rVV10 has a magnetic state that is 20 meV an atom lower, which isn't used.", "method": "Plane-wave PAW DFT in our DFT code. rev-vdW-DF2 made the structures and vibrations, from starts that learned potentials proposed, and r²SCAN+rVV10, optB88-vdW and RPBE are single points on those structures. optB88-vdW is close kin to rev-vdW-DF2, so their agreement shows little, and RPBE has no dispersion, so it binds large fragments too weakly. A star marks what is adsorbed. Each fragment is alone in its cell on a clean face, where a film that grows is crowded and rough. Energies are electronic, with no zero-point energy unless they say so. The slab is Co48Si48, with its lowest 48 atoms held, in a cell of 1.17 nm² by 25 Å, with a dipole correction. Its k-mesh is 2×2 shifted for structures and 3×3 for energies, which are extrapolated from a Gaussian smearing of 0.2 eV. Each energy had a search for lower electronic states. rev-vdW-DF2's also tested for a magnet, and the other methods have spin only where it found one. Wavenumbers are with the slab held still, so by the reduced mass the stretch of a bond to one of its atoms is too low, by up to about half where that atom is much the lighter. Reactants and products are each at their lowest found, and apart, from runs that aren't among those timed here. Atoms count as bonded within 1.22 times the sum of their covalent radii plus 0.1 Å, and hollows of different stacking aren't told apart.", "search": "The learned potential PET-MAD began 18 scans and 40 guesses with the bonds half made, and refined the lowest, which it also tried at 24 other places. Another learned potential climbed from 32 copies of the lowest tops. DFT tried 4 of the lowest paths, and a lower one may exist. Moves between sites and conformers are taken to be faster than the step. One calculator jumped between all these structures, which is the likely cause of any warning on its trajectory's energy.", "known_errors": ["Against 15 barriers of small molecules on Ru, Rh, Ir and NiAl, derived from measurements (three are those of functionals that match molecular beams, one of them RPBE), the mean absolute error was 0.41 eV (46% of the mean size) in rev-vdW-DF2, 0.50 (55%) in r²SCAN+rVV10, 0.35 (39%) in optB88-vdW and 0.16 (18%) in RPBE. On average rev-vdW-DF2 put the 7 from the gas 0.56 eV (77%) too low, the 5 splittings on the surface 0.29 eV (31%) too low and the 3 recombinations 0.28 eV (22%) too high. In rev-vdW-DF2, 29 differences between them of over 0.2 eV (0.87 on average) were 58% off, and 86% had the right sign. So rev-vdW-DF2 missed our pass mark (0.2 eV and 25%, with differences under 50% off and 85% right in sign). RPBE met it. Trends between faces are barely tested. No measured case had a halogen, a precursor or a large ligand, or was on Mo or a silicide.", "A random 162 steps were searched again on PET-MAD alone, about three times as hard and from another seed. In rev-vdW-DF2 its top was over 0.1 eV lower (about 14% of a typical barrier) in 24, and that much higher in 11. Only 10 of the lower ones were converged saddles that lead to the products, and those were at most 0.5 eV lower.", "As a test of the program alone, VASP made r²SCAN+rVV10 single points on the same structures for 1099 steps of smaller fragments without spin. Its barriers differed from our DFT code's by a mean 0.004 eV (0.6% of their mean size), and by at most 0.03."], "outcome": "The top is a saddle that was converged on DFT's forces, with a negative curvature along its mode. DFT relaxations from its two sides gave the structures before and after it. Those could stop at 0.05 eV/Å, so either may be a shelf and no true minimum.", "top_above_the_reactants_eV": {"rev-vdW-DF2": 1.06, "r²SCAN+rVV10": 1.06, "optB88-vdW": 1.06, "RPBE": 1.02, "range": "0.04 eV, 4% of their mean size (0.00 eV without RPBE)"}, "reaction_energy_eV": {"rev-vdW-DF2": 0.31, "r²SCAN+rVV10": 0.37, "optB88-vdW": 0.31, "RPBE": 0.41, "range": "0.10 eV, 29% of their mean size (0.06 eV without RPBE)", "signs": "agree"}, "rates": {"about": "By transition-state theory, at kT/h over the highest in free energy of the top and the two sides, with no tunnelling, diffusion or count of equivalent paths. Where two fragments meet, a constant is per site, and is to be multiplied by both coverages. The adsorbate's atoms vibrate harmonically on a rigid slab, with imaginary modes and those under 50 cm⁻¹ raised to that, which understates the entropy of what is loosely bound.", "°C": [200, 300, 400], "forward": {"rev-vdW-DF2_zero_point_change_to_the_top_eV": -0.02, "rev-vdW-DF2_prefactor_over_the_top_at_300_°C_per_s": "9.0e+12", "log10_rate_constant_per_s": {"rev-vdW-DF2": [1.9, 3.9, 5.2], "r²SCAN+rVV10": [1.9, 3.8, 5.2], "optB88-vdW": [1.8, 3.8, 5.2], "RPBE": [2.3, 4.2, 5.5], "range": [0.5, 0.4, 0.3], "range_without_RPBE": [0.1, 0.1, 0.0]}}, "backward": {"rev-vdW-DF2_zero_point_change_to_the_top_eV": 0.02, "rev-vdW-DF2_prefactor_over_the_top_at_300_°C_per_s": "1.4e+13", "log10_rate_constant_per_s": {"rev-vdW-DF2": [4.9, 6.4, 7.4], "r²SCAN+rVV10": [5.5, 6.9, 7.8], "optB88-vdW": [4.9, 6.4, 7.4], "RPBE": [6.4, 7.6, 8.5], "range": [1.5, 1.2, 1.1], "range_without_RPBE": [0.6, 0.5, 0.4]}}}, "in_rev-vdW-DF2": {"apart": {"SiClCH3*": "Si to 2 Co and 3 Si; Cl to 1 Co", "CH3*": "C to 1 Co and 1 Si; H to 1 Co", "SiCl*": "Si to 2 Co and 3 Si; Cl to 1 Co"}, "along_the_path": {"before": {"eV_against_the_top_on_the_structures_mesh": -1.02, "parting_C1–Si5_Å": 1.89, "bonded": "Si to 2 Co and 3 Si; Cl to 1 Co"}, "top": {"eV_against_the_top_on_the_structures_mesh": 0.0, "parting_C1–Si5_Å": 2.45, "bonded": "C to 1 Co; Si to 3 Co and 1 Si"}, "after": {"eV_against_the_top_on_the_structures_mesh": -0.2, "parting_C1–Si5_Å": 3.93, "bonded": "C to 1 Co and 1 Si; Si to 2 Co and 2 Si"}}, "at_the_top": {"bonds_to_the_slab_Å": {"C1–Co(s)": [2.11], "Si5–Co(s)": [2.19, 2.24, 2.77], "Si5–Si(s)": [2.29]}, "own_bonds_Å": {"C1–H2": 1.1, "C1–H3": 1.1, "C1–H4": 1.1, "Si5–Cl6": 2.07}, "bader_charge_e": 0.05, "bader_charges_e": {"C1": -0.31, "H2": 0.02, "H3": 0.01, "H4": 0.01, "Si5": 1.05, "Cl6": -0.73}, "work_function_eV": {"clean": 4.79, "with_it": 4.74}, "d_band_centre_of_the_bonded_atoms_when_clean_eV": -1.15, "largest_move_of_a_slab_atom_Å": 0.31, "wavenumbers_cm-1": "113i 34 79 91 137 182 245 270 380 573 672 737 1183 1391 1420 2944 3002 3046", "structure_Å": "C1 0.00 0.00 2.21; H2 0.12 1.08 2.38; H3 0.53 -0.53 3.02; H4 -1.05 -0.30 2.33; Si5 1.99 -1.02 1.21; Cl6 3.05 -0.91 2.99; Co(s) 0.18 -0.28 0.13; Co(s) 2.63 -0.76 -0.87; Si(s) 0.90 -2.59 -0.05; Co(s) 3.11 -3.25 -0.01"}}, "run_times": ["a search for a fragment's poses with the learned potential PET-MAD (102 atoms): 663 s on 16 vCPUs (AMD EPYC).", "a search for a step's saddles with the learned potential PET-MAD (102 atoms): 1,879 s on 16 vCPUs (AMD EPYC).", "rev-vdW-DF2 search for a saddle and its ends in our DFT code, with the learned potential PET-MAD choosing the steps, 2 runs (102 atoms): 763 to 1,604 s each on 16 vCPUs (AMD EPYC).", "rev-vdW-DF2 relaxation of a slab in our DFT code (96 atoms): 26 s on 16 vCPUs (AMD EPYC).", "rev-vdW-DF2 single point on a slab in our DFT code, with a search for lower electronic states, 3 runs (96 to 102 atoms): 18 to 381 s each on 16 vCPUs (AMD EPYC).", "r²SCAN+rVV10 single point on a slab in our DFT code, with a search for lower electronic states, 2 runs (96 to 102 atoms): 173 to 291 s each on 16 vCPUs (AMD EPYC).", "optB88-vdW single point on a slab in our DFT code, with a search for lower electronic states, 2 runs (96 to 102 atoms): 42 to 54 s each on 16 vCPUs (AMD EPYC).", "RPBE single point on a slab in our DFT code, with a search for lower electronic states, 2 runs (96 to 102 atoms): 36 to 67 s each on 16 vCPUs (AMD EPYC).", "searches for saddles and their ends with a learned potential, and not DFT (102 atoms): 29 s on one shared H100.", "rev-vdW-DF2 force constants of an adsorbate by finite differences in our DFT code (102 atoms): 607 s on 16 vCPUs (AMD EPYC)."]}